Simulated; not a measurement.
{"formula": "Ba2GaTaO6", "space_group": "R-3m", "property": "band gap", "method": {"name": "HSE06, without phonons or spin–orbit coupling, but for the values that name the coupling", "program": "dft"}, "notes": ["The change that spin–orbit coupling makes to the gap is from HSE06 made self-consistent with it."], "values": {"band_gap_eV": 5.33, "gap_type": "direct", "valence_top_at": "Γ", "conduction_bottom_at": "Γ", "least_direct_gap_eV": 5.33, "band_gap_with_spin_orbit_eV": 5.3, "least_direct_gap_with_spin_orbit_eV": 5.3}, "structure": {"cell": {"a": 5.798, "c": 28.479}, "sites": [["Ba", "6c", 0, 0, 0.1285], ["Ba", "6c", 0, 0, 0.2822], ["Ga", "6c", 0, 0, 0.4051], ["Ta", "3a", 0, 0, 0], ["Ta", "3b", 0, 0, 0.5], ["O", "18h", 0.1543, 0.8457, 0.4566], ["O", "18h", 0.1636, 0.8364, 0.0398]], "relaxed_in": "r²SCAN", "starting_structure": "a calculated one from the Alexandria database"}, "ground_state": {"method": "r²SCAN", "program": "dft", "energy_above_hull_meV_per_atom": 42, "band_gap_eV": 4.26, "band_gap_with_spin_orbit_eV": 4.21, "magnetic_order": "none"}, "notes_on_the_results": {"notes": ["The remaining notes are on the crystal's structure and ground state.", "The crystal lies 42 meV per atom above another structure of this formula, one from Alexandria in space group Fm-3m."], "on_the_method": {"known_error": "In our tests on 35 oxides of early transition metals to which it gave over 4 eV, HSE06's gap was always wider than the measured one, mostly an edge of absorption, by 1.0 eV on average."}}, "run_times": {"this_property": ["HSE06 single point with band energies (20 atoms, 25 k-points, bands at 3 k-points): 20 s on 16 vCPUs (AMD EPYC).", "HSE06 single point (20 atoms, 16 k-points): 10 s on 16 vCPUs (AMD EPYC).", "HSE06+SOC single point (20 atoms, 16 k-points): 52 s on 16 vCPUs (AMD EPYC).", "Together these used 22 vCPU-minutes."]}}